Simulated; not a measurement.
{"formula": "Pd6AgAu5", "space_group": "Cmmm", "property": "relaxed structure and formation energy", "method": {"name": "r²SCAN", "program": "dft", "known_error": "On alloys and other crystals with few anions or none in our tests, it missed measured formation enthalpies by 0.05 eV per atom and volumes by 1.5% on average. Its competing phases and elements may have used any of our builds. Put on one zero, their energies agreed within 0.13 meV per atom in nine of ten, but about one magnetic run in fifty ended in another state."}, "notes": ["DFT took every step of the relaxation. No distortion of lower symmetry was looked for, except any that an order of spins or orbitals brings, so the crystal may be unstable against one.", "The values with spin–orbit coupling rest on a further run, with no atom moved. All the others leave it out.", "The hull is built from a list of measured and predicted phases of these elements, in the same method. Most of those were relaxed by a learned potential and then loosely by DFT, which in a few left the potential's cell as it was.", "In our tests the cohesive energies of 22 transition metals missed by 0.4 eV per atom on average, and a compound carries its elements' errors in proportion.", "The states at the Fermi level are averaged over about 0.1 eV.", "A label such as Pd1 counts that element's sites, in the structure's order.", "The formation energy is relative to fcc Pd (ferromagnetic in r²SCAN, unlike the real metal; the moments lower that metal by about 10 meV per Pd atom), fcc Ag and fcc Au."], "structure": {"cell": {"a": 4.485, "b": 13.455, "c": 6.471}, "sites": [["Pd", "4k", 0, 0, 0.2502], ["Pd", "8n", 0, 0.3324, 0.2502], ["Ag", "2b", 0.5, 0, 0], ["Au", "2c", 0.5, 0, 0.5], ["Au", "4i", 0, 0.1657, 0], ["Au", "4j", 0, 0.1655, 0.5]], "relaxed_in": "r²SCAN", "before_relaxation": {"source": "a calculated one from the Alexandria database", "space_group": "Cmmm", "cell": {"a": 4.411, "b": 13.214, "c": 6.894}, "sites": [["Pd", "4k", 0, 0, 0.2499], ["Pd", "8n", 0, 0.3327, 0.2502], ["Ag", "2b", 0.5, 0, 0], ["Au", "2c", 0.5, 0, 0.5], ["Au", "4i", 0, 0.166, 0], ["Au", "4j", 0, 0.1656, 0.5]]}}, "values": {"formation_energy_eV_per_atom": -0.081, "energy_above_hull_meV_per_atom": 28, "cohesive_energy_eV_per_atom": 3.8, "band_gap_eV": 0.0, "states_at_fermi_level_per_eV_per_atom": 0.58, "unenhanced_sommerfeld_coefficient_mJ_per_K2_per_mol_of_atoms": 1.37, "density_g_per_cm3": 14.72, "volume_Å3_per_atom": 16.27, "magnetic_order": "none", "formation_energy_with_spin_orbit_eV_per_atom": -0.086, "band_gap_with_spin_orbit_eV": 0.0, "states_at_fermi_level_with_spin_orbit_per_eV_per_atom": 0.6, "dimensions_of_bonding": 3, "is_polar": false, "nearest_neighbours_Å": {"Pd–Au": 2.75, "Pd–Ag": 2.77}, "neighbours": {"Pd1": "6 Au (4 at 2.75 and 2 at 2.76 Å), 2 Ag at 2.77 Å and 6 Pd (4 at 3.18, 1 at 3.23 and 1 at 3.24 Å)", "Pd2": "7 Au (2 at 2.76 and 5 at 2.77 Å), 1 Ag at 2.78 Å and 6 Pd at 3.15 to 3.24 Å", "Ag": "8 Pd (4 at 2.77 and 4 at 2.78 Å) and 6 Au (4 at 3.16 and 2 at 3.24 Å)", "Au1": "8 Pd (4 at 2.76 and 4 at 2.77 Å), 4 Au at 3.16 Å and 2 Ag at 3.24 Å", "Au2": "8 Pd (2 at 2.75 and 6 at 2.77 Å), 2 Ag at 3.16 Å and 4 Au (2 at 3.19 and 2 at 3.24 Å)", "Au3": "8 Pd (2 at 2.75, 4 at 2.76 and 2 at 2.77 Å) and 6 Au (2 at 3.16, 2 at 3.19 and 2 at 3.24 Å)"}, "lowest_mixture_of_other_formulas": [{"formula": "PdAu", "space_group": "I4_1/amd", "share_of_atoms": 0.667, "formation_energy_eV_per_atom": -0.111, "structure_is_from": "our own calculations"}, {"formula": "Pd2AgAu", "space_group": "Imma", "share_of_atoms": 0.333, "formation_energy_eV_per_atom": -0.104, "structure_is_by_analogy": true}], "energy_above_that_mixture_meV_per_atom": 28, "lower_form_from_a_second_start": {"space_group": "Cmmm", "cell": {"a": 4.016, "b": 12.027, "c": 8.014}, "sites": [["Pd", "4k", 0, 0, 0.2495], ["Pd", "8n", 0, 0.3331, 0.2495], ["Ag", "2b", 0.5, 0, 0], ["Au", "2c", 0.5, 0, 0.5], ["Au", "4i", 0, 0.1661, 0], ["Au", "4j", 0, 0.1664, 0.5]]}}, "notes_on_the_results": {"notes": ["Started from a learned potential's guess instead, DFT relaxes the crystal into another form, with space group Cmmm and 16.13 Å³ per atom, which is 13 meV per atom lower.", "Neighbours in that form: Pd1 has 6 Au (4 at 2.83 and 2 at 2.84 Å), 2 Ag at 2.83 Å and 4 Pd at 2.84 Å [cuboctahedron]. Pd2 has 4 Pd (2 at 2.83 and 2 at 2.84 Å), 1 Ag at 2.83 Å and 7 Au (3 at 2.83 and 4 at 2.84 Å) [cuboctahedron]. Ag has 4 Au at 2.83 Å and 8 Pd at 2.83 Å [cuboctahedron]. Au1 has 4 Au at 2.83 Å and 8 Pd at 2.84 Å [cuboctahedron]. Au2 has 8 Pd at 2.83 Å, 2 Ag at 2.83 Å and 2 Au at 2.85 Å [cuboctahedron]. Au3 has 8 Pd (2 at 2.83 and 6 at 2.84 Å) and 4 Au (2 at 2.83 and 2 at 2.84 Å) [cuboctahedron].", "The other values and the later notes are of the crystal, and not of that form.", "Another structure of this formula, one from Alexandria in space group P2/m, lies 15 meV per atom below the crystal. That structure has a formation energy of −0.096 eV per atom and 16.1 Å³ per atom, and is listed with 12 atoms in its primitive cell. On its own mesh of k-points, that structure's gap is zero in r²SCAN.", "No lower state came from starting with parallel spins."]}, "run_times": {"relaxation_and_ground_state": ["The learned potential PET-MAD, first guess at the structure, which DFT may not use (12 atoms): 9 s on 4 vCPUs (AMD EPYC).", "r²SCAN single point, 15 runs (12 atoms): from 12 s (160 k-points, light settings) to 58 s (144 k-points, spin-polarised, light settings) on 4 vCPUs (Intel Xeon), summing to 7.5 min.", "r²SCAN single point, 3 runs: from 18 s (12 atoms, 144 k-points, spin-polarised, light settings) to 22 s (24 atoms, 81 k-points, spin-polarised, light settings) on 16 vCPUs (Intel Xeon), summing to 59 s.", "r²SCAN relaxation, 2 runs (12 atoms): 13 s (192 k-points, 5 steps) and 19 s (216 k-points, 7 steps) on 16 vCPUs (Intel Xeon).", "r²SCAN relaxation, 2 runs (12 atoms, 72 k-points): 13 s (2 steps) and 21 s (6 steps) on 4 vCPUs (Intel Xeon).", "r²SCAN single point with band energies (12 atoms, 216 k-points, bands at 214 k-points): 25 s on 16 vCPUs (Intel Xeon).", "r²SCAN single point with density of states (12 atoms, 135 k-points, 1,080-point k-mesh for the density of states): 10 s on 16 vCPUs (Intel Xeon).", "r²SCAN+SOC single point with density of states (12 atoms, 135 k-points, 1,080-point k-mesh for the density of states): 65 s on 16 vCPUs (Intel Xeon).", "Together these used 84 vCPU-minutes."]}}